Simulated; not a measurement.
{"formula": "SrVTeO6", "space_group": "P-31c", "property": "electric field gradients and quadrupole couplings", "method": {"name": "r²SCAN", "program": "dft", "known_error": "In our tests on 74 crystals, none a known magnet or with a U, 83 quadrupole couplings lay typically 10% from the measured ones, but small ones can be far off, and in four salts with nearly degenerate d orbitals Fe's Mössbauer splittings were mostly 1.6 to 3 times too large."}, "notes": ["The gradients are for atoms at rest. Vzz is the tensor's principal value of largest size. A coupling is the size of eQVzz/h, for the isotope's tabulated quadrupole moment Q (Stone, IAEA, INDC(NDS)-0833, 2021).", "Spin–orbit coupling is left out, which can move the gradients at and beside Te. In our tests it moved some heavy elements' by next to nothing, and Bi's in Bi₂Se₃ by over half.", "The gradients are those of the magnetic state, whose order, uneven filling of the orbitals or slight distortion can give a site a gradient or an asymmetry that the structure's symmetry forbids. Where it makes a site's atoms differ, the largest is given. An NQR line leaves out the hyperfine field of that order, which would split it.", "The remaining notes are on the crystal's structure and ground state.", "r²SCAN can choose the wrong magnetic order, or give one to a crystal that really has none."], "caution": "The crystal's structure or ground state is in some doubt; see the notes after the results.", "values": {"sites": {"Sr": {"Vzz_1e21_V_per_m2": -2.68, "asymmetry": 0.09, "isotope": "87Sr", "quadrupole_coupling_size_MHz": 19.8, "highest_NQR_line_MHz": 3.29}, "V": {"Vzz_1e21_V_per_m2": -9.87, "asymmetry": 0.19, "Vzz_axis": "along c", "isotope": "51V", "quadrupole_coupling_size_MHz": 12.4, "highest_NQR_line_MHz": 2.65}, "Te": {"Vzz_1e21_V_per_m2": 2.07, "asymmetry": 0.5}, "O": {"Vzz_1e21_V_per_m2": 8.61, "asymmetry": 0.39, "isotope": "17O", "quadrupole_coupling_size_MHz": 5.33, "highest_NQR_line_MHz": 1.55}}}, "structure": {"cell": {"a": 5.165, "c": 10.699}, "sites": [["Sr", "2b", 0, 0, 0], ["V", "2c", "1/3", "2/3", 0.25], ["Te", "2d", "2/3", "1/3", 0.25], ["O", "12i", 0.0004, 0.3881, 0.6487]], "relaxed_in": "r²SCAN", "starting_structure": "a calculated one from the Alexandria database"}, "ground_state": {"method": "r²SCAN", "program": "dft", "energy_above_hull_meV_per_atom": 22, "magnetic_order": "antiferromagnetic"}, "notes_on_the_results": {"notes": ["By Löwdin's projections, V's d orbitals hold 3.16 electrons, and dxy + dx²−y² − (dxz + dyz)/2 − dz² is −0.55, with z along the axis of Vzz. These counts move charge from anions to cations, so they compare only between sites with like neighbours, and to about 0.03 electron. A positive imbalance makes Vzz more positive, but uneven p orbitals, which aren't counted, often outweigh it.", "The remaining notes are on the crystal's structure and ground state.", "Without a U, the gap in r²SCAN of a compound with moments on an open d shell can be several times too narrow."]}, "run_times": {"this_property": ["r²SCAN single point with electric field gradients (36 atoms, 128 k-points, spin-polarised): 45 s on 16 vCPUs (AMD EPYC).", "r²SCAN single point (36 atoms, 128 k-points, spin-polarised): 63 s on 16 vCPUs (AMD EPYC).", "Together these used 29 vCPU-minutes."]}}